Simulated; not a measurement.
{"formula": "CaRhO3", "space_group": "P6_322", "property": "electric field gradients and quadrupole couplings", "method": {"name": "r²SCAN", "program": "dft", "known_error": "In our tests on 74 crystals, none a known magnet or with a U, 83 quadrupole couplings lay typically 10% from the measured ones, but small ones can be far off, and in four salts with nearly degenerate d orbitals Fe's Mössbauer splittings were mostly 1.6 to 3 times too large."}, "notes": ["The gradients are for atoms at rest. Vzz is the tensor's principal value of largest size. A coupling is the size of eQVzz/h, for the isotope's tabulated quadrupole moment Q (Stone, IAEA, INDC(NDS)-0833, 2021).", "The gradients are those of the magnetic state, whose order, uneven filling of the orbitals or slight distortion can give a site a gradient or an asymmetry that the structure's symmetry forbids. Where it makes a site's atoms differ, the largest is given. An NQR line leaves out the hyperfine field of that order, which would split it.", "The remaining notes are on the crystal's structure and ground state.", "Without a U, r²SCAN can turn an insulating oxide or halide with moments into a metal.", "r²SCAN can give a metal moments that are too large, or that the real one lacks, and can choose the wrong order."], "caution": "Some of these results are doubtful; see the notes after them.", "structure": {"cell": {"a": 5.453, "c": 5.191}, "sites": [["Ca", "2c", "1/3", "2/3", 0.25], ["Rh", "2b", 0, 0, 0.25], ["O", "6g", 0.7205, 0, 0]], "relaxed_in": "r²SCAN", "starting_structure": "a calculated one from the Alexandria database"}, "values": {"sites": {"Ca": {"Vzz_1e21_V_per_m2": -0.62, "asymmetry": 0.02, "isotope": "43Ca", "quadrupole_coupling_size_MHz": 0.608, "highest_NQR_line_MHz": 0.13}, "Rh": {"Vzz_1e21_V_per_m2": 4.45, "asymmetry": 0.02}, "O": {"Vzz_1e21_V_per_m2": -8.72, "asymmetry": 0.1, "Vzz_axis": "at right angles to c", "isotope": "17O", "quadrupole_coupling_size_MHz": 5.4, "highest_NQR_line_MHz": 1.62}}}, "ground_state": {"method": "r²SCAN", "program": "dft", "energy_above_hull_meV_per_atom": 63, "magnetic_order": "antiferromagnetic", "kind_of_order_is_decided_in_this_method": false}, "notes_on_the_results": {"notes": ["Among the atoms of O, Vzz lies along 6 different directions.", "By Löwdin's projections, O's p orbital along the axis of Vzz holds 1.77 electrons, and the two across it 1.57 each on average. These counts move charge from anions to cations, so they compare only between sites with like neighbours, and to about 0.03 electron. In our tests such counts followed large changes of a gradient, but not always those of about 10%.", "At Ca and Rh, a coarser mesh of k-points may change the gradient by up to a quarter, or by 0.04 × 10²¹ V/m² where it is small.", "The remaining notes are on the crystal's structure and ground state.", "The crystal lies 63 meV per atom above another structure of this formula, one from the Materials Project in space group Cmcm.", "The magnetic order is undecided, since the lowest states are too close to rank with confidence.", "The ground state leaves out spin–orbit coupling, which is strong on Rh, and can change or remove the moments, and with them the order and any gap."]}, "run_times": {"this_property": ["r²SCAN single point with electric field gradients, 2 runs (20 atoms, spin-polarised): 32 s (336 k-points) and 56 s (720 k-points) on 16 vCPUs (AMD EPYC).", "r²SCAN single point (20 atoms, 500 k-points, spin-polarised): 77 s on 16 vCPUs (AMD EPYC).", "Together these used 44 vCPU-minutes."]}}